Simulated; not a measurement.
{"guest": "H", "face": "γ-TiAl(110)", "about": "H on the face and between the atoms under it. That bears on whether it gathers at the face of a growing film of TiAl, or is buried in it. The face was cut from the crystal with a = 2.81, c = 4.06 Å, with Al outermost. Its indices are those of the usual four-atom cell, whose a is √2 times that one. In r²SCAN+rVV10 a thinner clean slab has a lower magnetic state, which isn't used.", "coverage": "1 H atom in the cell, or 1.5 on each nm²", "method": "Plane-wave PAW DFT in VASP 6.6.1, with its usual datasets at 450 eV. rev-vdW-DF2 made the structures, from the proposals of the learned potential PET-MAD. RPBE, BEEF-vdW and r²SCAN+rVV10 are single points on those, with all lengths scaled to each one's own lattice. The face is an ideal one, in a small cell with no other defect, and energies are electronic unless they say otherwise. The slab is Al30Ti24, 11.2 Å thick with its lowest 18 atoms held, in a cell of 0.68 nm² by 24.7 Å. Its k-mesh is 3×3 for structures and 4×4 shifted for energies, which are extrapolated from a Gaussian smearing of 0.2 eV, and have a dipole correction. The slab's runs have no spin, and each state was tested for a magnet from one start in rev-vdW-DF2. Against rev-vdW-DF2's, lengths are +1.2% in RPBE, +0.4% in BEEF-vdW, +0.0% in r²SCAN+rVV10. A depth is measured from the surface that a ball of radius 4 Å traces as it rolls over the film's nuclei. An atom is on the face where that is negative, shallow down to 2.15 Å, and deep from there to 5 Å.", "search": "PET-MAD relaxed 224 starts of the atom, on the face and under it, and found 11 minima that leave the other atoms on their sites. DFT relaxed the lowest few of each zone, and also started in up to three shallow holes where PET-MAD has no minimum. A zone's state is the lowest that ended there. Any structure in which whole planes of the film had slid was set aside, even if lower, since these values are for the unfaulted film. PET-MAD then tried 17 bands between near minima, and 48 pushes of the atom. A top is the highest saddle that DFT converged on the lowest route that was found between two states, and was followed down on both sides. A route may begin at any site on the face whose depth is less than −0.8 Å, since moves along the face are taken to be easier. A lower state or route may exist, and a hop this near the face needn't have the bulk's barrier.", "known_errors": ["Our check against measurements, mostly quoted ones, had only lone atoms in pure metals, with no halogen and only two on a lattice site. It added the interstitials' zero-point energies. For the deepest H's energy against the enthalpy of solution in the bulk, in 14 cases (H), rev-vdW-DF2 was off by a mean 0.11 eV (24% of their mean size), and by 21% in the changes between them, which met our mark. The first figure is 42% in RPBE, 52% in BEEF-vdW and 23% in r²SCAN+rVV10. For the face's state against the deepest, beside the enthalpy of segregation, in 15 cases (C, S, Si and H), rev-vdW-DF2 was off by a mean 0.29 eV (23% of their mean size), and by 56% in the changes between them, which missed our mark. The first figure is 25% in RPBE, 25% in BEEF-vdW and 30% in r²SCAN+rVV10. Those on a lattice site were off by 0.70 eV (50%) and 0.75 eV (79%), against measurements that we had marked beforehand as weak.", "For the barriers against measured ones, most of which are of diffusion in the bulk and were set beside the inner hop's, in 15 cases (C, H, N and O), rev-vdW-DF2 was off by a mean 0.24 eV (18% of their mean size), and by 34% in the changes between them, which missed our mark. The first figure is 17% in RPBE, 19% in BEEF-vdW and 19% in r²SCAN+rVV10.", "In random samples, the differences between a case's states and tops moved by a mean 0.01 eV (1% of their mean size) and at most 0.10 eV, in 174 cases, with two more k-points each way in rev-vdW-DF2. Lone atoms' formation energies then moved by a mean 0.01 eV (1% of their mean size) and at most 0.14 eV, in 171 cases. The Bader charges' grid wasn't tested.", "Our DFT code, a second code with its own datasets, differed on the energies between states and tops by a mean 0.02 eV (1% of their mean size) and at most 0.14 eV, in 122 cases, and in r²SCAN+rVV10 by a mean 0.02 eV (1% of their mean size) and at most 0.15 eV, in 122 cases. It didn't repeat the formation energies.", "On lattice sites, a larger slab moved those differences in rev-vdW-DF2 by a mean 0.11 eV (13% of their mean size) and at most 0.53 eV, in 18 cases, and the formation energies by a mean 0.09 eV (5% of their mean size) and at most 0.59 eV, in 20 cases.", "Between the atoms, a larger slab moved those differences in rev-vdW-DF2 by a mean 0.08 eV (4% of their mean size) and at most 0.37 eV, in 9 cases, and the formation energies by a mean 0.05 eV (4% of their mean size) and at most 0.20 eV, in 9 cases.", "With three times the starts, on the same potential, 1 of 119 states and 1 of 15 tops were new or over 0.05 eV lower."], "states": {"on the face": {"formation_energy_eV": {"from": "½ H2, in the gas", "rev-vdW-DF2": -0.54, "RPBE": -0.37, "BEEF-vdW": -0.39, "r²SCAN+rVV10": -0.59, "range": "0.22 eV, 47% of their mean size", "signs": "agree"}, "in_rev-vdW-DF2": {"depth_Å": -0.58, "height_over_the_clean_face's_outermost_atoms_Å": 0.02, "nearest_neighbours_Å": {"Al": [1.88], "Ti": [1.91, 1.91]}, "bader_charge_e": -0.81, "largest_move_of_a_film_atom_Å": 0.12, "strain_energy_of_the_film_without_its_guests_on_the_structures_mesh_eV": 0.05, "wavenumbers_cm-1": "638 997 1227", "it_and_its_neighbours_Å": "H 0.00 0.00 0.02; Al 1.78 0.62 0.03; Ti -0.70 1.22 -1.28; Ti 0.21 -1.39 -1.28"}}, "shallow": {"formation_energy_eV": {"from": "½ H2, in the gas", "rev-vdW-DF2": -0.05, "RPBE": 0.14, "BEEF-vdW": 0.16, "r²SCAN+rVV10": -0.09, "range": "0.25 eV, 227% of their mean size", "signs": "differ"}, "energy_over_that_on_the_face_eV": {"rev-vdW-DF2": 0.48, "RPBE": 0.51, "BEEF-vdW": 0.54, "r²SCAN+rVV10": 0.5, "range": "0.06 eV, 12% of their mean size", "signs": "agree"}, "in_rev-vdW-DF2": {"depth_Å": 2.1, "height_over_the_clean_face's_outermost_atoms_Å": -2.76, "nearest_neighbours_Å": {"Ti": [1.98, 1.98, 2.02, 2.03], "Al": [2.04, 2.16]}, "bader_charge_e": -0.89, "largest_move_of_a_film_atom_Å": 0.08, "strain_energy_of_the_film_without_its_guests_on_the_structures_mesh_eV": 0.04, "wavenumbers_cm-1": "308 1025 1085", "it_and_its_neighbours_Å": "H 0.00 0.00 -2.76; Ti -0.40 1.35 -4.16; Ti 0.52 -1.31 -4.16; Ti -0.41 1.36 -1.32; Ti 0.52 -1.32 -1.32; Al -1.93 -0.67 -2.73; Al 2.04 0.71 -2.73"}}, "deep": {"formation_energy_eV": {"from": "½ H2, in the gas", "rev-vdW-DF2": -0.13, "RPBE": 0.06, "BEEF-vdW": 0.08, "r²SCAN+rVV10": -0.2, "range": "0.28 eV, 238% of their mean size", "signs": "differ"}, "energy_over_that_on_the_face_eV": {"rev-vdW-DF2": 0.4, "RPBE": 0.43, "BEEF-vdW": 0.46, "r²SCAN+rVV10": 0.39, "range": "0.07 eV, 17% of their mean size", "signs": "agree"}, "in_rev-vdW-DF2": {"depth_Å": 4.83, "height_over_the_clean_face's_outermost_atoms_Å": -5.54, "nearest_neighbours_Å": {"Ti": [1.98, 1.98, 1.98, 1.98], "Al": [2.08, 2.12]}, "bader_charge_e": -0.91, "largest_move_of_a_film_atom_Å": 0.07, "strain_energy_of_the_film_without_its_guests_on_the_structures_mesh_eV": 0.04, "wavenumbers_cm-1": "275 1112 1133", "it_and_its_neighbours_Å": "H 0.00 0.00 -5.54; Ti -0.44 1.33 -4.15; Ti 0.48 -1.32 -6.94; Ti 0.48 -1.32 -4.15; Ti -0.44 1.34 -6.94; Al -1.96 -0.68 -5.54; Al 2.00 0.70 -5.54"}}}, "barriers": {"rates": "By transition-state theory for one atom, at kT/h over the highest in free energy of the top and the two states, with no tunnelling or count of equivalent paths. Only that atom vibrates, harmonically and as in rev-vdW-DF2, with modes under 50 cm⁻¹ raised to that. At a top it has the two modes across its own motion.", "°C": [200, 300, 400], "from the face to the shallow state": {"route": "PET-MAD's route has 1 saddle. DFT tried the tops of 2 routes.", "inward": {"barrier_eV": {"rev-vdW-DF2": 0.94, "RPBE": 0.95, "BEEF-vdW": 1.0, "r²SCAN+rVV10": 1.01, "range": "0.07 eV, 7% of their mean size"}, "rev-vdW-DF2_zero_point_change_to_the_top_eV": 0.02, "rev-vdW-DF2_prefactor_at_300_°C_per_s": "8.7e+12", "log10_rate_constant_per_s": {"rev-vdW-DF2": [2.7, 4.5, 5.8], "RPBE": [2.7, 4.5, 5.8], "BEEF-vdW": [2.1, 4.0, 5.4], "r²SCAN+rVV10": [1.9, 3.9, 5.3], "range": [0.8, 0.6, 0.5]}}, "outward": {"barrier_eV": {"rev-vdW-DF2": 0.46, "RPBE": 0.44, "BEEF-vdW": 0.46, "r²SCAN+rVV10": 0.52, "range": "0.08 eV, 17% of their mean size"}, "rev-vdW-DF2_zero_point_change_to_the_top_eV": 0.04, "rev-vdW-DF2_prefactor_at_300_°C_per_s": "5.8e+12", "log10_rate_constant_per_s": {"rev-vdW-DF2": [7.4, 8.3, 9.0], "RPBE": [7.7, 8.6, 9.2], "BEEF-vdW": [7.4, 8.4, 9.0], "r²SCAN+rVV10": [6.8, 7.8, 8.6], "range": [0.9, 0.8, 0.6]}}, "top_in_rev-vdW-DF2": {"depth_Å": 1.38, "height_over_the_clean_face's_outermost_atoms_Å": -1.98, "nearest_neighbours_Å": {"Al": [1.72], "Ti": [1.76, 1.76]}, "bader_charge_e": -0.9, "largest_move_of_a_film_atom_Å": 0.13, "strain_energy_of_the_film_without_its_guests_on_the_structures_mesh_eV": 0.15, "wavenumbers_cm-1": "1421 1701", "it_and_its_neighbours_Å": "H 0.00 0.00 -1.98; Al -1.44 -0.51 -2.78; Ti 0.16 1.61 -1.28; Ti 1.11 -1.17 -1.28"}, "minima_on_its_two_sides_in_rev-vdW-DF2": {"outer": {"is": "on the face", "depth_Å": -0.6, "eV_against_the_top_on_the_structures_mesh": -0.96}, "inner": {"is": "shallow", "depth_Å": 2.1, "eV_against_the_top_on_the_structures_mesh": -0.46}}}, "from the shallow state to the deep state": {"route": "PET-MAD's route has 2 saddles, of which DFT tried the highest 2. DFT tried the tops of 2 routes.", "inward": {"barrier_eV": {"rev-vdW-DF2": 0.47, "RPBE": 0.44, "BEEF-vdW": 0.46, "r²SCAN+rVV10": 0.5, "range": "0.06 eV, 13% of their mean size"}, "rev-vdW-DF2_zero_point_change_to_the_top_eV": 0.06, "rev-vdW-DF2_prefactor_at_300_°C_per_s": "5.7e+12", "log10_rate_constant_per_s": {"rev-vdW-DF2": [7.1, 8.1, 8.8], "RPBE": [7.4, 8.4, 9.0], "BEEF-vdW": [7.2, 8.2, 8.9], "r²SCAN+rVV10": [6.8, 7.8, 8.6], "range": [0.6, 0.6, 0.4]}}, "outward": {"barrier_eV": {"rev-vdW-DF2": 0.55, "RPBE": 0.52, "BEEF-vdW": 0.54, "r²SCAN+rVV10": 0.61, "range": "0.09 eV, 16% of their mean size"}, "rev-vdW-DF2_zero_point_change_to_the_top_eV": 0.05, "rev-vdW-DF2_prefactor_at_300_°C_per_s": "5.4e+12", "log10_rate_constant_per_s": {"rev-vdW-DF2": [6.3, 7.5, 8.2], "RPBE": [6.6, 7.7, 8.5], "BEEF-vdW": [6.4, 7.6, 8.3], "r²SCAN+rVV10": [5.7, 7.0, 7.8], "range": [0.9, 0.7, 0.7]}}, "top_in_rev-vdW-DF2": {"depth_Å": 4.05, "height_over_the_clean_face's_outermost_atoms_Å": -4.7, "nearest_neighbours_Å": {"Al": [1.71], "Ti": [1.73, 1.73]}, "bader_charge_e": -0.88, "largest_move_of_a_film_atom_Å": 0.13, "strain_energy_of_the_film_without_its_guests_on_the_structures_mesh_eV": 0.14, "wavenumbers_cm-1": "1490 1833", "it_and_its_neighbours_Å": "H 0.00 0.00 -4.70; Al -1.38 -0.48 -5.60; Ti 0.22 1.62 -4.12; Ti 1.17 -1.14 -4.12"}, "minima_on_its_two_sides_in_rev-vdW-DF2": {"outer": {"is": "deep", "depth_Å": 3.54, "eV_against_the_top_on_the_structures_mesh": -0.19}, "inner": {"is": "deep", "depth_Å": 4.83, "eV_against_the_top_on_the_structures_mesh": -0.53}}}}, "run_times": ["rev-vdW-DF2 single points on a crystal at several volumes in VASP (2 atoms): 267 s on 16 vCPUs (Intel Xeon).", "RPBE single points on a crystal at several volumes in VASP (2 atoms): 44 s on 16 vCPUs (AMD EPYC).", "BEEF-vdW single points on a crystal at several volumes in VASP (2 atoms): 256 s on 16 vCPUs (Intel Xeon).", "r²SCAN+rVV10 single points on a crystal at several volumes in VASP (2 atoms): 143 s on 16 vCPUs (AMD EPYC).", "a search with the learned potential PET-MAD, 6 runs (54 to 55 atoms): 22 to 689 s each on 16 vCPUs (AMD EPYC, Intel Xeon).", "rev-vdW-DF2 relaxation of a slab in VASP, with the learned potential PET-MAD choosing the steps, 12 runs (54 to 55 atoms): 405 to 1,589 s each on 16 vCPUs (AMD EPYC, Intel Xeon).", "rev-vdW-DF2 single point on a slab in VASP, with Bader's charges by critic2, 6 runs (54 to 55 atoms): 512 to 852 s each on 16 vCPUs (AMD EPYC, Intel Xeon).", "RPBE, BEEF-vdW and r²SCAN+rVV10 single points on a slab in VASP, 6 runs (54 to 55 atoms): 2,048 to 3,049 s each on 16 vCPUs (AMD EPYC).", "rev-vdW-DF2 test for spin in VASP (54 atoms): 1,442 s on 16 vCPUs (AMD EPYC).", "rev-vdW-DF2 test for spin, force constants of a guest, and single point without it in VASP, 5 runs (55 atoms): 1,672 to 3,000 s each on 16 vCPUs (AMD EPYC, Intel Xeon).", "rev-vdW-DF2 search for a saddle in VASP, with the learned potential PET-MAD choosing the steps, 5 runs (55 atoms): 1,008 to 1,332 s each on 16 vCPUs (AMD EPYC, Intel Xeon).", "rev-vdW-DF2 relaxations from a saddle's two sides in VASP, with the learned potential PET-MAD choosing the steps, 2 runs (55 atoms): 1,660 to 3,271 s each on 16 vCPUs (AMD EPYC, Intel Xeon).", "rev-vdW-DF2 relaxation of a molecule, and its single points in four functionals, in VASP (2 atoms): 132 s on 16 vCPUs (AMD EPYC)."]}